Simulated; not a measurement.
{"formula": "K4TcO4", "space_group": "C2/m", "property": "relaxed structure and formation energy", "method": {"name": "r²SCAN", "program": "dft", "known_error": "On oxides and halides in our tests, it missed measured formation enthalpies by 0.07 eV per atom and volumes by 1% on average. Its competing phases and elements may have used any of our builds. Put on one zero, their energies agreed within 0.13 meV per atom in nine of ten, but about one magnetic run in fifty ended in another state."}, "notes": ["A learned potential took the relaxation's first steps, and DFT finished it. No distortion of lower symmetry was looked for, except any that an order of spins or orbitals brings, so the crystal may be unstable against one.", "The hull is built from a list of measured and predicted phases of these elements, in the same method. Most of those were relaxed by a learned potential and then loosely by DFT, which in a few left the potential's cell as it was.", "In our tests the cohesive energies of 22 transition metals missed by 0.4 eV per atom on average, and a compound carries its elements' errors in proportion.", "The density takes Tc's mass number as 98.", "A label such as K1 counts that element's sites, in the structure's order.", "The formation energy is relative to bcc K, hcp Tc and O₂ molecules.", "Our list of phases has no other structure of this formula, so none was compared.", "Technetium has no stable isotope, so this crystal is radioactive.", "Its gap is called direct or indirect in the zone of the magnetic cell, which is twice as large as the crystal's primitive cell and folds its bands.", "r²SCAN can choose the wrong magnetic order, or give one to a crystal that really has none."], "caution": "Some of these results are doubtful; see the notes after them.", "structure": {"cell": {"a": 9.255, "b": 6.328, "c": 6.171, "beta": 106.8}, "sites": [["K", "4i", 0.1938, 0, 0.5796], ["K", "4i", 0.3781, 0, 0.1348], ["Tc", "2a", 0, 0, 0], ["O", "8j", 0.1064, 0.2133, 0.1955]], "relaxed_in": "r²SCAN", "before_relaxation": {"source": "a calculated one from the Open Quantum Materials Database", "space_group": "C2/m", "cell": {"a": 9.15, "b": 6.295, "c": 6.075, "beta": 105.45}, "sites": [["K", "4i", 0.1907, 0, 0.5874], ["K", "4i", 0.3787, 0, 0.1451], ["Tc", "2a", 0, 0, 0], ["O", "8j", 0.1075, 0.2137, 0.2007]]}}, "values": {"formation_energy_eV_per_atom": -1.538, "energy_above_hull_meV_per_atom": 31, "cohesive_energy_eV_per_atom": 3.87, "band_gap_eV": 0.52, "gap_is_direct": false, "least_direct_gap_eV": 0.56, "density_g_per_cm3": 3.06, "volume_Å3_per_atom": 19.22, "magnetic_order": "antiferromagnetic", "kind_of_order_is_decided_in_this_method": false, "net_moment_μB_per_formula_unit": 0.0, "dimensions_of_bonding": 3, "is_polar": false, "nearest_neighbours_Å": {"Tc–O": 1.89, "K–O": 2.64}, "neighbours": {"K1": "4 O (2 at 2.64 and 2 at 2.67 Å) [KO₄, all to one side, with angles of 61, 85, 96 and 143°]", "K2": "6 O (2 at 2.73, 2 at 2.76 and 2 at 2.97 Å)", "Tc": "4 O at 1.89 Å [TcO₄ square]", "O": "1 Tc at 1.89 Å and 5 K at 2.64 to 2.97 Å"}, "shortest_distances_of_other_pairs_Å": {"K–K": 3.17, "K–Tc": 3.35}, "lowest_mixture_of_other_formulas": [{"formula": "K3TcO3", "space_group": "Cmcm", "share_of_atoms": 0.518, "formation_energy_eV_per_atom": -1.547, "structure_is_from": "Alexandria"}, {"formula": "K4TcO5", "space_group": "I4", "share_of_atoms": 0.37, "formation_energy_eV_per_atom": -1.722, "structure_is_from": "Alexandria"}, {"formula": "K2O", "space_group": "Fm-3m", "share_of_atoms": 0.111, "formation_energy_eV_per_atom": -1.167, "structure_is_from": "the Materials Project"}], "energy_above_that_mixture_meV_per_atom": 31}, "notes_on_the_results": {"notes": ["The lowest orders that were compared lie within 1 meV per magnetic atom of each other, so in this method the crystal would order only below about 10 K, if at all, unless other pairs of spins couple more strongly.", "The magnetic order is undecided, since the lowest states are too close to rank with confidence.", "The gap depends on the order: in r²SCAN and on the same k-points, another state, with a net moment of 1.0 μB per formula unit, has a gap that is 0.13 eV narrower.", "Without a U, the gap in r²SCAN of a compound with moments on an open d shell can be several times too narrow."]}, "run_times": {"relaxation_and_ground_state": ["The learned potential PET-MAD, first guess at the structure, which DFT may not use (9 atoms): 9 s on 4 vCPUs (AMD EPYC).", "r²SCAN single point, 6 runs (9 atoms): from 10 s (100 k-points, light settings) to 33 s (144 k-points, spin-polarised, light settings) on 4 vCPUs (Intel Xeon), summing to 2.1 min.", "r²SCAN single point, 9 runs (spin-polarised): from 6 s (18 atoms, 50 k-points, light settings) to 18 s (18 atoms, 72 k-points, light settings) on 16 vCPUs (Intel Xeon), summing to 2.0 min.", "r²SCAN relaxation (9 atoms, 135 k-points, spin-polarised, 5 steps): 25 s on 16 vCPUs (Intel Xeon).", "r²SCAN single point with band energies, 2 runs (18 atoms, 128 k-points, spin-polarised): 21 s (bands at 21 k-points) and 39 s (bands at 100 k-points) on 16 vCPUs (Intel Xeon).", "Together these used 64 vCPU-minutes."]}}